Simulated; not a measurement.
{"step": "Ru(cyclo[CCHCHCHCHCH])(chd)* → Ru(chd)* + cyclo[CCHCHCHCHCH]*", "abbreviations": {"chd": "1,3-cyclohexadiene, C6H8"}, "face": "Ru(0001)", "about": "Part of a network of reactions for the thermal atomic layer deposition of Ru on itself. The slab was cut from the crystal at rev-vdW-DF2's lattice (a = 2.711, c = 4.276 Å), and is 6.4 Å thick, with its lowest 50% of atoms held. In rev-vdW-DF2's tests of this slab with Cl, CO and an adatom, a finer k-mesh than the energies' moved an energy of adsorption by up to 0.01 eV (0.5%), a wider cell (where the site was the same) by 0.01 eV (0.6%), and more held layers by 0.07 eV (3.3%), where the percentages are of those energies' mean size.", "method": "Plane-wave PAW DFT in our DFT code. rev-vdW-DF2 made the structures and vibrations, from starts that learned potentials proposed, and r²SCAN+rVV10, optB88-vdW and RPBE are single points on those structures. optB88-vdW is close kin to rev-vdW-DF2, so their agreement shows little, and RPBE has no dispersion, so it binds large fragments too weakly. A star marks what is adsorbed. Each fragment is alone in its cell on a clean face, where a film that grows is crowded and rough. Energies are electronic, with no zero-point energy unless they say so. The slab is Ru100, with its lowest 50 atoms held, in a cell of 1.59 nm² by 25 Å, with a dipole correction. Its k-mesh is 2×2 shifted for structures and 3×3 shifted for energies, which are extrapolated from a Gaussian smearing of 0.2 eV. Each energy had a search for lower electronic states. rev-vdW-DF2's also tested for a magnet, and the other methods have spin only where it found one. Wavenumbers are with the slab held still, so by the reduced mass the stretch of a bond to one of its atoms is too low, by up to about half where that atom is much the lighter. Reactants and products are each at their lowest found, and apart, from runs that aren't among those timed here. Atoms count as bonded within 1.22 times the sum of their covalent radii plus 0.1 Å, and hollows of different stacking aren't told apart.", "search": "The learned potential PET-MAD began 32 scans, and refined the lowest, which it also tried at 24 other places. Another learned potential climbed from 32 copies of the lowest tops. DFT tried 3 of the lowest paths, and a lower one may exist. Moves between sites and conformers are taken to be faster than the step. One calculator jumped between all these structures, which is the likely cause of any warning on its trajectory's energy.", "known_errors": ["Against 15 barriers of small molecules on Ru, Rh, Ir and NiAl, derived from measurements (three are those of functionals that match molecular beams, one of them RPBE), the mean absolute error was 0.41 eV (46% of the mean size) in rev-vdW-DF2, 0.50 (55%) in r²SCAN+rVV10, 0.35 (39%) in optB88-vdW and 0.16 (18%) in RPBE. On average rev-vdW-DF2 put the 7 from the gas 0.56 eV (77%) too low, the 5 splittings on the surface 0.29 eV (31%) too low and the 3 recombinations 0.28 eV (22%) too high. In rev-vdW-DF2, 29 differences between them of over 0.2 eV (0.87 on average) were 58% off, and 86% had the right sign. So rev-vdW-DF2 missed our pass mark (0.2 eV and 25%, with differences under 50% off and 85% right in sign). RPBE met it. Trends between faces are barely tested. No measured case had a halogen, a precursor or a large ligand, or was on Mo or a silicide.", "In all 26 whole reactions that were checked against tabulated enthalpies (of metal halides, carbonyls and RuO₄), all four methods put the way from the gaseous precursor to the film too far uphill, by a mean 1.6 to 1.9 eV a molecule (47% to 57% of the mean size). Their spread doesn't show this error, and how it's shared among the steps is unknown.", "A random 162 steps were searched again on PET-MAD alone, about three times as hard and from another seed. In rev-vdW-DF2 its top was over 0.1 eV lower (about 14% of a typical barrier) in 24, and that much higher in 11. Only 10 of the lower ones were converged saddles that lead to the products, and those were at most 0.5 eV lower.", "As a test of the program alone, VASP made r²SCAN+rVV10 single points on the same structures for 1099 steps of smaller fragments without spin. Its barriers differed from our DFT code's by a mean 0.004 eV (0.6% of their mean size), and by at most 0.03."], "outcome": "The top is a saddle that was converged on DFT's forces, with a negative curvature along its mode. DFT relaxations from its two sides gave the structures before and after it. Those could stop at 0.05 eV/Å, so either may be a shelf and no true minimum.", "top_above_the_reactants_eV": {"rev-vdW-DF2": 0.53, "r²SCAN+rVV10": 0.49, "optB88-vdW": 0.53, "RPBE": 0.45, "range": "0.08 eV, 16% of their mean size (0.04 eV without RPBE)"}, "reaction_energy_eV": {"rev-vdW-DF2": 0.24, "r²SCAN+rVV10": 0.13, "optB88-vdW": 0.27, "RPBE": 0.13, "range": "0.14 eV, 73% of their mean size (0.14 eV without RPBE)", "signs": "agree"}, "rates": {"about": "By transition-state theory, at kT/h over the highest in free energy of the top and the two sides, with no tunnelling, diffusion or count of equivalent paths. Where two fragments meet, a constant is per site, and is to be multiplied by both coverages. The adsorbate's atoms vibrate harmonically on a rigid slab, with imaginary modes and those under 50 cm⁻¹ raised to that, which understates the entropy of what is loosely bound.", "°C": [200, 300, 400], "forward": {"rev-vdW-DF2_zero_point_change_to_the_top_eV": -0.02, "rev-vdW-DF2_prefactor_over_the_top_at_300_°C_per_s": "9.9e+12", "log10_rate_constant_per_s": {"rev-vdW-DF2": [7.6, 8.5, 9.2], "r²SCAN+rVV10": [7.9, 8.8, 9.5], "optB88-vdW": [7.5, 8.5, 9.2], "RPBE": [8.3, 9.2, 9.8], "range": [0.8, 0.7, 0.6], "range_without_RPBE": [0.4, 0.3, 0.3]}}, "backward": {"rev-vdW-DF2_zero_point_change_to_the_top_eV": -0.01, "rev-vdW-DF2_prefactor_over_the_top_at_300_°C_per_s": "3.3e+12", "log10_rate_constant_per_s": {"rev-vdW-DF2": [9.6, 10.1, 10.5], "r²SCAN+rVV10": [8.8, 9.4, 9.9], "optB88-vdW": [9.8, 10.3, 10.6], "RPBE": [9.2, 9.8, 10.2], "range": [1.0, 0.9, 0.7], "range_without_RPBE": [1.0, 0.9, 0.7]}}}, "in_rev-vdW-DF2": {"apart": {"Ru(cyclo[CCHCHCHCHCH])(chd)*": "Ru to 3 Ru; C to 1 Ru (×6)", "Ru(chd)*": "Ru to 3 Ru", "cyclo[CCHCHCHCHCH]*": "C to 3 Ru; C to 1 Ru (×5)"}, "along_the_path": {"before": {"eV_against_the_top_on_the_structures_mesh": -0.48, "parting_Ru1–C16_Å": 2.13, "bonded": "Ru to 3 Ru; C to 1 Ru (×6)"}, "top": {"eV_against_the_top_on_the_structures_mesh": 0.0, "parting_Ru1–C16_Å": 2.95, "bonded": "Ru to 3 Ru; C to 3 Ru; C to 1 Ru (×5)"}, "after": {"eV_against_the_top_on_the_structures_mesh": -0.05, "parting_Ru1–C16_Å": 3.38, "bonded": "Ru to 3 Ru; C to 3 Ru; C to 1 Ru (×5)"}}, "at_the_top": {"bonds_to_the_slab_Å": {"Ru1–Ru(s)": [2.4, 2.58, 2.63], "C16–Ru(s)": [2.05, 2.48, 2.49], "C17–Ru(s)": [2.15], "C19–Ru(s)": [2.45], "C21–Ru(s)": [2.23], "C23–Ru(s)": [2.42], "C25–Ru(s)": [2.15]}, "own_bonds_Å": {"Ru1–C2": 2.18, "Ru1–C4": 2.21, "C2–C4": 1.43, "Ru1–C6": 2.21, "C4–C6": 1.42, "C6–C8": 1.51, "C8–C11": 1.55, "Ru1–C14": 2.2, "C2–C14": 1.42, "C11–C14": 1.51, "C16–C17": 1.47, "C17–C19": 1.43, "C19–C21": 1.45, "C21–C23": 1.45, "C16–C25": 1.47, "C23–C25": 1.43}, "bader_charge_e": -0.33, "bader_charges_e": {"Ru1": 0.31, "C2": -0.09, "C4": -0.09, "C6": -0.11, "C8": 0.04, "C11": 0.05, "C14": -0.11, "C16": -0.24, "C17": -0.12, "C19": -0.1, "C21": -0.11, "C23": -0.1, "C25": -0.12}, "work_function_eV": {"clean": 5.29, "with_it": 4.21}, "d_band_centre_of_the_bonded_atoms_when_clean_eV": -1.46, "largest_move_of_a_slab_atom_Å": 0.12, "wavenumbers_cm-1": "54i 41 50 61 86 93 113 124 135 166 215 245 268 318 340 385 394 453 506 512 525 550 559 563 636 723 746 756 763 791 803 826 842 844 867 890 891 897 924 946 958 963 981 994 1059 1085 1099 1105 1127 1155 1168 1217 1245 1275 1301 1317 1319 1326 1374 1385 1395 1411 1419 1444 1450 2896 2909 2946 2973 3023 3027 3037 3045 3046 3050 3055 3064 3085", "structure_Å": "Ru1 0.00 0.00 1.98; C2 -1.06 -0.69 3.76; H3 -2.13 -0.91 3.66; C4 -0.09 -1.67 3.42; H5 -0.40 -2.67 3.08; C6 1.25 -1.23 3.31; H7 1.98 -1.93 2.88; C8 1.82 -0.17 4.23; H9 2.63 0.35 3.70; H10 2.31 -0.67 5.09; C11 0.75 0.83 4.72; H12 1.09 1.87 4.57; H13 0.59 0.71 5.81; C14 -0.58 0.63 4.01; H15 -1.31 1.43 4.12; C16 0.20 2.93 1.76; C17 -1.03 3.64 2.12; H18 -1.90 3.08 2.47; C19 -1.01 5.06 2.22; H20 -1.91 5.59 2.56; C21 0.24 5.80 2.21; H22 0.25 6.79 2.68; C23 1.47 5.03 2.23; H24 2.38 5.53 2.57; C25 1.45 3.60 2.13; H26 2.31 3.02 2.47; Ru(s) -1.22 -0.73 0.04; Ru(s) 1.63 -0.71 0.05; Ru(s) 0.21 1.75 0.09; Ru(s) 1.62 4.02 0.03; Ru(s) -1.21 4.02 0.02; Ru(s) 0.21 6.37 0.05"}}, "notes": ["Whatever has over nine atoms other than H is in a wider cell than the rest. Each energy is taken against its own cell's clean slab."], "doubts": ["Some of these results are doubtful; see the notes after them."], "notes_on_the_results": {"doubts": ["Ru(cyclo[CCHCHCHCHCH])(chd)* has a ring that lies on the slab, and holds its Ru by only one carbon, so it's well on the way to splitting."]}, "run_times": ["a search for a fragment's poses with the learned potential PET-MAD (126 atoms): 1,746 s on 16 vCPUs (AMD EPYC).", "a search for a step's saddles with the learned potential PET-MAD (126 atoms): 2,586 s on 16 vCPUs (AMD EPYC).", "rev-vdW-DF2 search for a saddle and its ends in our DFT code, with the learned potential PET-MAD choosing the steps (126 atoms): 2,381 s on 16 vCPUs (AMD EPYC).", "rev-vdW-DF2 relaxation of a slab in our DFT code (100 atoms): 82 s on 16 vCPUs (AMD EPYC).", "rev-vdW-DF2 single point on a slab in our DFT code, with a search for lower electronic states, 3 runs (100 to 126 atoms): 47 to 1,295 s each on 16 vCPUs (AMD EPYC).", "r²SCAN+rVV10 single point on a slab in our DFT code, with a search for lower electronic states, 2 runs (100 to 126 atoms): 266 to 601 s each on 16 vCPUs (AMD EPYC).", "optB88-vdW single point on a slab in our DFT code, with a search for lower electronic states, 2 runs (100 to 126 atoms): 78 to 171 s each on 16 vCPUs (AMD EPYC).", "RPBE single point on a slab in our DFT code, with a search for lower electronic states, 2 runs (100 to 126 atoms): 54 to 136 s each on 16 vCPUs (AMD EPYC).", "searches for saddles and their ends with a learned potential, and not DFT (126 atoms): 22 s on one shared H100.", "rev-vdW-DF2 force constants of an adsorbate by finite differences in our DFT code, 5 runs (126 atoms): 1,597 to 2,620 s each on 16 vCPUs (AMD EPYC)."]}